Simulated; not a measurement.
{"formula": "MgNiP4O12", "space_group": "C2/c", "property": "infrared spectrum", "method": {"name": "r²SCAN+U (U = 2.4 eV on Ni), from the harmonic vibrations at Γ and the Born charges, with those charges from Berry phases, and with the electronic permittivity in HSE06", "program": "dft", "known_error": "In our tests of r²SCAN on 200 measured infrared and Raman lines of 41 crystals, half of the frequencies were within 1.6% and nine in ten within 7%, soft ones worst, but no intensity was compared with a measurement; none of those tests was on a magnet."}, "notes": ["In our tests HSE06's electronic permittivity was 5% below the measured one in MnO, and 7 to 25% below PBEsol+U's in four oxides.", "By symmetry, the optical modes are 25Ag + 26Bg, seen in Raman spectra alone; and 27Au + 27Bu, seen in infrared spectra alone.", "Only a few kinds of bond are examined in naming a mode's motion, so it may also stretch others.", "The lines are at their harmonic, transverse frequencies. Stability away from Γ wasn't calculated. Intensities are areas, averaged over directions and for a mole of the formula as it's written. A relative one has the largest as 100, and is null where symmetry forbids the line. Brackets give the direction of the field that is absorbed. Only the main shares of the kinetic energy are given.", "The remaining notes are on the crystal's structure and ground state.", "In our tests on oxides of divalent Mn or Ni, the gap in r²SCAN with a U was mostly too narrow, by up to 1.8 eV.", "r²SCAN+U can choose the wrong magnetic order, or give one to a crystal that really has none."], "structure": {"cell": {"a": 11.687, "b": 8.248, "c": 9.934, "beta": 118.73}, "sites": [["Mg", "4e", 0, 0.554, 0.25], ["Ni", "4c", 0.25, 0.25, 0], ["P", "8f", 0.0093, 0.2382, 0.4774], ["P", "8f", 0.197, 0.0091, 0.6973], ["O", "8f", 0.0293, 0.3811, 0.4035], ["O", "8f", 0.049, 0.2581, 0.9169], ["O", "8f", 0.0745, 0.1064, 0.1507], ["O", "8f", 0.1458, 0.1469, 0.5682], ["O", "8f", 0.2009, 0.4175, 0.8233], ["O", "8f", 0.2341, 0.076, 0.8499]], "relaxed_in": "r²SCAN+U (U = 2.4 eV on Ni)", "starting_structure": "a calculated one from the Materials Project"}, "values": {"infrared_active_lines": 54, "strongest_line_cm-1": 1001, "its_intensity_km_per_mol": 2285, "total_intensity_km_per_mol": 12486, "highest_polar_longitudinal_frequency_cm-1": 1378, "lines": [{"frequency_cm-1": 85, "symmetry": "Ag", "relative_intensity": null, "raman_active": true, "kinetic_energy": "O 88%", "motion": "bends P₄O₁₂ groups"}, {"frequency_cm-1": 99, "symmetry": "Bg", "relative_intensity": null, "raman_active": true, "kinetic_energy": "O 91%", "motion": "bends P₄O₁₂ groups"}, {"frequency_cm-1": 104, "symmetry": "Ag", "relative_intensity": null, "raman_active": true, "kinetic_energy": "O 77%, P 23%", "motion": "turns P₄O₁₂ groups"}, {"frequency_cm-1": 104, "symmetry": "Bu (⊥ b)", "relative_intensity": 0, "raman_active": false, "kinetic_energy": "O 70%, P 28%", "motion": "shifts P₄O₁₂ groups"}, {"frequency_cm-1": 112, "symmetry": "Bg", "relative_intensity": null, "raman_active": true, "kinetic_energy": "O 70%, P 28%", "motion": "turns P₄O₁₂ groups"}, {"frequency_cm-1": 113, "symmetry": "Au (∥ b)", "relative_intensity": 0, "raman_active": false, "kinetic_energy": "O 50%, P 30%, Ni 20%", "motion": "shifts P₄O₁₂ groups"}, {"frequency_cm-1": 134, "symmetry": "Au (∥ b)", "relative_intensity": 0, "raman_active": false, "kinetic_energy": "O 62%, P 33%", "motion": "shifts P₄O₁₂ groups"}, {"frequency_cm-1": 144, "symmetry": "Bg", "relative_intensity": null, "raman_active": true, "kinetic_energy": "O 78%, P 20%", "motion": "turns P₄O₁₂ groups"}, {"frequency_cm-1": 150, "symmetry": "Au (∥ b)", "relative_intensity": 0, "raman_active": false, "kinetic_energy": "O 56%, Ni 32%", "motion": "bends P₄O₁₂ groups"}, {"frequency_cm-1": 153, "symmetry": "Bu (⊥ b)", "relative_intensity": 0, "raman_active": false, "kinetic_energy": "O 60%, Ni 26%"}, {"frequency_cm-1": 170, "symmetry": "Bu (⊥ b)", "relative_intensity": 0, "raman_active": false, "kinetic_energy": "O 51%, Ni 35%"}, {"frequency_cm-1": 175, "symmetry": "Ag", "relative_intensity": null, "raman_active": true, "kinetic_energy": "O 73%, P 24%", "motion": "turns P₄O₁₂ groups"}, {"frequency_cm-1": 178, "symmetry": "Bg", "relative_intensity": null, "raman_active": true, "kinetic_energy": "O 66%, P 27%", "motion": "bends P₄O₁₂ groups"}, {"frequency_cm-1": 196, "symmetry": "Bu (⊥ b)", "relative_intensity": 1, "raman_active": false, "kinetic_energy": "Ni 44%, O 38%"}, {"frequency_cm-1": 196, "symmetry": "Ag", "relative_intensity": null, "raman_active": true, "kinetic_energy": "O 71%, P 24%"}, {"frequency_cm-1": 199, "symmetry": "Au (∥ b)", "relative_intensity": 0, "raman_active": false, "kinetic_energy": "Ni 49%, O 37%"}, {"frequency_cm-1": 201, "symmetry": "Au (∥ b)", "relative_intensity": 0, "raman_active": false, "kinetic_energy": "O 63%, Ni 30%", "motion": "bends P₄O₁₂ groups"}, {"frequency_cm-1": 206, "symmetry": "Bg", "relative_intensity": null, "raman_active": true, "kinetic_energy": "O 80%", "motion": "bends P₄O₁₂ groups"}, {"frequency_cm-1": 209, "symmetry": "Bu (⊥ b)", "relative_intensity": 0, "raman_active": false, "kinetic_energy": "O 60%, Ni 30%", "motion": "bends P₄O₁₂ groups"}, {"frequency_cm-1": 213, "symmetry": "Bg", "relative_intensity": null, "raman_active": true, "kinetic_energy": "O 65%, P 21%", "motion": "bends P₄O₁₂ groups"}, {"frequency_cm-1": 222, "symmetry": "Ag", "relative_intensity": null, "raman_active": true, "kinetic_energy": "O 68%, P 29%"}, {"frequency_cm-1": 224, "symmetry": "Au (∥ b)", "relative_intensity": 1, "raman_active": false, "kinetic_energy": "O 64%, Ni 19%", "motion": "bends P₄O₁₂ groups"}, {"frequency_cm-1": 230, "symmetry": "Au (∥ b)", "relative_intensity": 0, "raman_active": false, "kinetic_energy": "Ni 62%, O 34%"}, {"frequency_cm-1": 236, "symmetry": "Bu (⊥ b)", "relative_intensity": 4, "raman_active": false, "kinetic_energy": "Ni 58%, O 35%"}, {"frequency_cm-1": 241, "symmetry": "Ag", "relative_intensity": null, "raman_active": true, "kinetic_energy": "O 85%", "motion": "bends P₄O₁₂ groups"}, {"frequency_cm-1": 247, "symmetry": "Ag", "relative_intensity": null, "raman_active": true, "kinetic_energy": "O 57%, Mg 26%, P 17%"}, {"frequency_cm-1": 248, "symmetry": "Bu (⊥ b)", "relative_intensity": 0, "raman_active": false, "kinetic_energy": "O 81%", "motion": "bends P₄O₁₂ groups"}, {"frequency_cm-1": 253, "symmetry": "Au (∥ b)", "relative_intensity": 0, "raman_active": false, "kinetic_energy": "O 85%", "motion": "bends P₄O₁₂ groups"}, {"frequency_cm-1": 253, "symmetry": "Bg", "relative_intensity": null, "raman_active": true, "kinetic_energy": "O 60%, Mg 28%"}, {"frequency_cm-1": 290, "symmetry": "Bu (⊥ b)", "relative_intensity": 12, "raman_active": false, "kinetic_energy": "O 53%, Mg 22%, Ni 19%"}, {"frequency_cm-1": 293, "symmetry": "Bg", "relative_intensity": null, "raman_active": true, "kinetic_energy": "O 55%, Mg 37%", "motion": "bends P₄O₁₂ groups"}, {"frequency_cm-1": 295, "symmetry": "Au (∥ b)", "relative_intensity": 0, "raman_active": false, "kinetic_energy": "O 59%, Ni 28%", "motion": "bends P₄O₁₂ groups"}, {"frequency_cm-1": 296, "symmetry": "Bu (⊥ b)", "relative_intensity": 11, "raman_active": false, "kinetic_energy": "Mg 49%, O 35%"}, {"frequency_cm-1": 301, "symmetry": "Bu (⊥ b)", "relative_intensity": 6, "raman_active": false, "kinetic_energy": "Mg 43%, O 41%"}, {"frequency_cm-1": 307, "symmetry": "Ag", "relative_intensity": null, "raman_active": true, "kinetic_energy": "O 58%, Mg 29%", "motion": "bends P₄O₁₂ groups"}, {"frequency_cm-1": 310, "symmetry": "Bg", "relative_intensity": null, "raman_active": true, "kinetic_energy": "O 56%, Mg 38%", "motion": "bends P₄O₁₂ groups"}, {"frequency_cm-1": 324, "symmetry": "Au (∥ b)", "relative_intensity": 9, "raman_active": false, "kinetic_energy": "O 68%, Mg 19%", "motion": "bends P₄O₁₂ groups"}, {"frequency_cm-1": 326, "symmetry": "Bg", "relative_intensity": null, "raman_active": true, "kinetic_energy": "O 69%, P 16%", "motion": "bends P₄O₁₂ groups"}, {"frequency_cm-1": 332, "symmetry": "Ag", "relative_intensity": null, "raman_active": true, "kinetic_energy": "O 84%", "motion": "bends P₄O₁₂ groups"}, {"frequency_cm-1": 336, "symmetry": "Bu (⊥ b)", "relative_intensity": 4, "raman_active": false, "kinetic_energy": "O 81%, Mg 16%", "motion": "bends P₄O₁₂ groups"}, {"frequency_cm-1": 342, "symmetry": "Au (∥ b)", "relative_intensity": 7, "raman_active": false, "kinetic_energy": "O 79%", "motion": "bends P₄O₁₂ groups"}, {"frequency_cm-1": 349, "symmetry": "Au (∥ b)", "relative_intensity": 2, "raman_active": false, "kinetic_energy": "O 78%, Mg 16%", "motion": "bends P₄O₁₂ groups"}, {"frequency_cm-1": 350, "symmetry": "Ag", "relative_intensity": null, "raman_active": true, "kinetic_energy": "O 89%", "motion": "bends P₄O₁₂ groups"}, {"frequency_cm-1": 352, "symmetry": "Bu (⊥ b)", "relative_intensity": 0, "raman_active": false, "kinetic_energy": "O 88%", "motion": "bends P₄O₁₂ groups"}, {"frequency_cm-1": 361, "symmetry": "Bg", "relative_intensity": null, "raman_active": true, "kinetic_energy": "O 66%, Mg 19%, P 16%", "motion": "bends P₄O₁₂ groups"}, {"frequency_cm-1": 379, "symmetry": "Bu (⊥ b)", "relative_intensity": 5, "raman_active": false, "kinetic_energy": "O 75%", "motion": "bends P₄O₁₂ groups"}, {"frequency_cm-1": 386, "symmetry": "Au (∥ b)", "relative_intensity": 9, "raman_active": false, "kinetic_energy": "O 71%, Mg 21%", "motion": "bends P₄O₁₂ groups"}, {"frequency_cm-1": 390, "symmetry": "Ag", "relative_intensity": null, "raman_active": true, "kinetic_energy": "O 80%, P 20%", "motion": "bends P₄O₁₂ groups"}, {"frequency_cm-1": 394, "symmetry": "Bg", "relative_intensity": null, "raman_active": true, "kinetic_energy": "O 77%", "motion": "bends P₄O₁₂ groups"}, {"frequency_cm-1": 407, "symmetry": "Bu (⊥ b)", "relative_intensity": 2, "raman_active": false, "kinetic_energy": "O 83%", "motion": "bends P₄O₁₂ groups"}, {"frequency_cm-1": 416, "symmetry": "Ag", "relative_intensity": null, "raman_active": true, "kinetic_energy": "O 68%, P 19%", "motion": "bends P₄O₁₂ groups"}, {"frequency_cm-1": 416, "symmetry": "Au (∥ b)", "relative_intensity": 2, "raman_active": false, "kinetic_energy": "O 87%", "motion": "bends P₄O₁₂ groups"}, {"frequency_cm-1": 416, "symmetry": "Bg", "relative_intensity": null, "raman_active": true, "kinetic_energy": "O 67%, P 24%", "motion": "bends P₄O₁₂ groups"}, {"frequency_cm-1": 439, "symmetry": "Bg", "relative_intensity": null, "raman_active": true, "kinetic_energy": "O 86%", "motion": "bends P₄O₁₂ groups"}, {"frequency_cm-1": 451, "symmetry": "Ag", "relative_intensity": null, "raman_active": true, "kinetic_energy": "O 80%, P 17%", "motion": "bends P₄O₁₂ groups"}, {"frequency_cm-1": 453, "symmetry": "Ag", "relative_intensity": null, "raman_active": true, "kinetic_energy": "O 69%, P 29%", "motion": "bends P₄O₁₂ groups"}, {"frequency_cm-1": 456, "symmetry": "Bg", "relative_intensity": null, "raman_active": true, "kinetic_energy": "O 61%, P 37%", "motion": "bends P₄O₁₂ groups"}, {"frequency_cm-1": 459, "symmetry": "Au (∥ b)", "relative_intensity": 2, "raman_active": false, "kinetic_energy": "O 57%, P 41%", "motion": "bends P₄O₁₂ groups"}, {"frequency_cm-1": 468, "symmetry": "Bu (⊥ b)", "relative_intensity": 0, "raman_active": false, "kinetic_energy": "O 50%, P 37%", "motion": "bends P₄O₁₂ groups"}, {"frequency_cm-1": 498, "symmetry": "Bu (⊥ b)", "relative_intensity": 27, "raman_active": false, "kinetic_energy": "O 64%, P 34%", "motion": "bends P₄O₁₂ groups"}, {"frequency_cm-1": 501, "symmetry": "Au (∥ b)", "relative_intensity": 24, "raman_active": false, "kinetic_energy": "O 60%, P 33%", "motion": "bends P₄O₁₂ groups"}, {"frequency_cm-1": 504, "symmetry": "Ag", "relative_intensity": null, "raman_active": true, "kinetic_energy": "O 70%, P 28%", "motion": "bends P₄O₁₂ groups"}, {"frequency_cm-1": 517, "symmetry": "Bu (⊥ b)", "relative_intensity": 10, "raman_active": false, "kinetic_energy": "O 80%, P 18%", "motion": "bends P₄O₁₂ groups"}, {"frequency_cm-1": 538, "symmetry": "Au (∥ b)", "relative_intensity": 0, "raman_active": false, "kinetic_energy": "O 90%", "motion": "bends P₄O₁₂ groups"}, {"frequency_cm-1": 543, "symmetry": "Bg", "relative_intensity": null, "raman_active": true, "kinetic_energy": "O 72%, P 22%", "motion": "bends P₄O₁₂ groups"}, {"frequency_cm-1": 551, "symmetry": "Bu (⊥ b)", "relative_intensity": 9, "raman_active": false, "kinetic_energy": "O 75%, P 22%", "motion": "bends P₄O₁₂ groups"}, {"frequency_cm-1": 566, "symmetry": "Au (∥ b)", "relative_intensity": 1, "raman_active": false, "kinetic_energy": "O 65%, P 32%", "motion": "bends P₄O₁₂ groups"}, {"frequency_cm-1": 570, "symmetry": "Ag", "relative_intensity": null, "raman_active": true, "kinetic_energy": "O 79%, P 21%", "motion": "bends P₄O₁₂ groups"}, {"frequency_cm-1": 574, "symmetry": "Bg", "relative_intensity": null, "raman_active": true, "kinetic_energy": "O 81%, P 17%", "motion": "bends P₄O₁₂ groups"}, {"frequency_cm-1": 578, "symmetry": "Au (∥ b)", "relative_intensity": 4, "raman_active": false, "kinetic_energy": "O 71%, P 27%", "motion": "bends P₄O₁₂ groups"}, {"frequency_cm-1": 589, "symmetry": "Bu (⊥ b)", "relative_intensity": 0, "raman_active": false, "kinetic_energy": "O 69%, P 27%", "motion": "bends P₄O₁₂ groups"}, {"frequency_cm-1": 596, "symmetry": "Bg", "relative_intensity": null, "raman_active": true, "kinetic_energy": "O 83%, P 16%", "motion": "bends P₄O₁₂ groups"}, {"frequency_cm-1": 605, "symmetry": "Ag", "relative_intensity": null, "raman_active": true, "kinetic_energy": "O 79%, P 17%", "motion": "bends P₄O₁₂ groups"}, {"frequency_cm-1": 663, "symmetry": "Bg", "relative_intensity": null, "raman_active": true, "kinetic_energy": "O 50%, P 48%", "motion": "stretches P–O symmetrically"}, {"frequency_cm-1": 679, "symmetry": "Ag", "relative_intensity": null, "raman_active": true, "kinetic_energy": "O 54%, P 46%", "motion": "stretches P–O symmetrically"}, {"frequency_cm-1": 709, "symmetry": "Bu (⊥ b)", "relative_intensity": 7, "raman_active": false, "kinetic_energy": "P 62%, O 37%", "motion": "stretches P–O"}, {"frequency_cm-1": 711, "symmetry": "Au (∥ b)", "relative_intensity": 1, "raman_active": false, "kinetic_energy": "P 63%, O 37%", "motion": "stretches P–O"}, {"frequency_cm-1": 736, "symmetry": "Bu (⊥ b)", "relative_intensity": 10, "raman_active": false, "kinetic_energy": "P 52%, O 48%", "motion": "stretches P–O"}, {"frequency_cm-1": 738, "symmetry": "Au (∥ b)", "relative_intensity": 4, "raman_active": false, "kinetic_energy": "O 51%, P 48%", "motion": "stretches P–O"}, {"frequency_cm-1": 790, "symmetry": "Ag", "relative_intensity": null, "raman_active": true, "kinetic_energy": "P 71%, O 29%", "motion": "stretches P–O"}, {"frequency_cm-1": 815, "symmetry": "Bg", "relative_intensity": null, "raman_active": true, "kinetic_energy": "P 72%, O 28%", "motion": "stretches P–O"}, {"frequency_cm-1": 917, "symmetry": "Bg", "relative_intensity": null, "raman_active": true, "kinetic_energy": "O 87%", "motion": "stretches P–O antisymmetrically"}, {"frequency_cm-1": 917, "symmetry": "Ag", "relative_intensity": null, "raman_active": true, "kinetic_energy": "O 87%", "motion": "stretches P–O antisymmetrically"}, {"frequency_cm-1": 1001, "symmetry": "Bu (⊥ b)", "relative_intensity": 100, "raman_active": false, "kinetic_energy": "O 78%, P 22%", "motion": "stretches P–O"}, {"frequency_cm-1": 1012, "symmetry": "Au (∥ b)", "relative_intensity": 20, "raman_active": false, "kinetic_energy": "O 73%, P 26%", "motion": "stretches P–O"}, {"frequency_cm-1": 1022, "symmetry": "Bu (⊥ b)", "relative_intensity": 10, "raman_active": false, "kinetic_energy": "O 78%, P 22%", "motion": "stretches P–O"}, {"frequency_cm-1": 1035, "symmetry": "Au (∥ b)", "relative_intensity": 65, "raman_active": false, "kinetic_energy": "O 79%, P 21%", "motion": "stretches P–O"}, {"frequency_cm-1": 1047, "symmetry": "Ag", "relative_intensity": null, "raman_active": true, "kinetic_energy": "O 69%, P 31%", "motion": "stretches P–O"}, {"frequency_cm-1": 1051, "symmetry": "Bg", "relative_intensity": null, "raman_active": true, "kinetic_energy": "O 75%, P 25%", "motion": "stretches P–O"}, {"frequency_cm-1": 1066, "symmetry": "Ag", "relative_intensity": null, "raman_active": true, "kinetic_energy": "O 97%", "motion": "stretches P–O"}, {"frequency_cm-1": 1079, "symmetry": "Bg", "relative_intensity": null, "raman_active": true, "kinetic_energy": "O 88%", "motion": "stretches P–O"}, {"frequency_cm-1": 1088, "symmetry": "Bu (⊥ b)", "relative_intensity": 42, "raman_active": false, "kinetic_energy": "O 77%, P 23%", "motion": "stretches P–O"}, {"frequency_cm-1": 1104, "symmetry": "Au (∥ b)", "relative_intensity": 1, "raman_active": false, "kinetic_energy": "O 77%, P 23%", "motion": "stretches P–O"}, {"frequency_cm-1": 1112, "symmetry": "Au (∥ b)", "relative_intensity": 2, "raman_active": false, "kinetic_energy": "O 78%, P 22%", "motion": "stretches P–O"}, {"frequency_cm-1": 1113, "symmetry": "Bu (⊥ b)", "relative_intensity": 2, "raman_active": false, "kinetic_energy": "O 77%, P 23%", "motion": "stretches P–O"}, {"frequency_cm-1": 1138, "symmetry": "Bg", "relative_intensity": null, "raman_active": true, "kinetic_energy": "O 69%, P 31%", "motion": "stretches P–O"}, {"frequency_cm-1": 1155, "symmetry": "Ag", "relative_intensity": null, "raman_active": true, "kinetic_energy": "O 67%, P 33%", "motion": "stretches P–O"}, {"frequency_cm-1": 1279, "symmetry": "Ag", "relative_intensity": null, "raman_active": true, "kinetic_energy": "O 61%, P 39%", "motion": "stretches P–O"}, {"frequency_cm-1": 1284, "symmetry": "Au (∥ b)", "relative_intensity": 11, "raman_active": false, "kinetic_energy": "O 60%, P 40%", "motion": "stretches P–O antisymmetrically"}, {"frequency_cm-1": 1286, "symmetry": "Bu (⊥ b)", "relative_intensity": 32, "raman_active": false, "kinetic_energy": "O 60%, P 40%", "motion": "stretches P–O antisymmetrically"}, {"frequency_cm-1": 1299, "symmetry": "Bg", "relative_intensity": null, "raman_active": true, "kinetic_energy": "O 60%, P 40%", "motion": "stretches P–O antisymmetrically"}, {"frequency_cm-1": 1301, "symmetry": "Bu (⊥ b)", "relative_intensity": 55, "raman_active": false, "kinetic_energy": "O 61%, P 39%", "motion": "stretches P–O antisymmetrically"}, {"frequency_cm-1": 1329, "symmetry": "Ag", "relative_intensity": null, "raman_active": true, "kinetic_energy": "O 60%, P 40%", "motion": "stretches P–O"}, {"frequency_cm-1": 1337, "symmetry": "Au (∥ b)", "relative_intensity": 31, "raman_active": false, "kinetic_energy": "O 61%, P 39%", "motion": "stretches P–O antisymmetrically"}, {"frequency_cm-1": 1342, "symmetry": "Bg", "relative_intensity": null, "raman_active": true, "kinetic_energy": "O 59%, P 41%", "motion": "stretches P–O antisymmetrically"}]}, "ground_state": {"method": "r²SCAN+U", "program": "dft", "energy_above_hull_meV_per_atom": 0, "magnetic_order": "antiferromagnetic"}, "notes_on_the_results": {"notes": ["The Born charges, as means over directions and each element's atoms, are 2.39 for Mg, 2.23 for Ni, 3.56 for P and −1.57 for O. A line's dipole needn't follow from the mean Born charges, since their principal values run from −3.10 to −0.91 for O."]}, "run_times": {"this_property": ["r²SCAN+U finite-difference Γ-point phonons with their ground state (36 atoms, 30 k-points, spin-polarised): 31 min on 16 vCPUs (AMD EPYC).", "r²SCAN+U single point with Berry-phase polarisation, 55 runs (36 atoms, 4×4×4 k-mesh, spin-polarised): 36 to 89 s each on 16 vCPUs (AMD EPYC), summing to 50 min.", "HSE06 single point (36 atoms, 9 k-points, spin-polarised): 38 s on 16 vCPUs (AMD EPYC).", "HSE06 DFPT permittivity and Born charges with their ground state (36 atoms, 9 k-points, further k-points of its own for the field's response, spin-polarised): 5.1 min on 32 vCPUs (AMD EPYC).", "Together these used 25 vCPU-hours."]}}